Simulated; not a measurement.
{"formula": "Ag2HgGeTe4", "space_group": "I-4", "property": "piezoelectric response", "method": {"name": "r²SCAN+rVV10, from the Berry phases and stresses of strained cells, the Born charges and the vibrations at Γ, at 0 K, with the response to a field in r²SCAN", "program": "dft", "known_error": "In our tests of r²SCAN on three crystals like wurtzite, d₃₃ was 2 to 20% from the measured one, and a soft crystal's coefficients, or those whose electrons' and atoms' parts largely cancel, can be much further off."}, "notes": ["The coefficients are the independent ones of one domain, in Voigt's notation, with x along a and y in the plane of a and b. e is for a held strain, and d for a free crystal.", "The values leave out spin–orbit coupling.", "The remaining notes are on the crystal's structure and ground state.", "r²SCAN+rVV10 puts Cu's and Ag's filled d levels too high, so such a compound's gap is typically 0.6 to 1.1 eV too narrow, and can close.", "With spin–orbit coupling a gap in r²SCAN+rVV10 is usually too narrow, so it needn't be nearer the real one than the gap without."], "caution": "Some of these results are doubtful; see the notes after them.", "structure": {"cell": {"a": 6.38, "c": 12.457}, "sites": [["Ag", "2a", 0, 0, 0], ["Ag", "2c", 0, 0.5, 0.25], ["Hg", "2b", 0, 0, 0.5], ["Ge", "2d", 0, 0.5, 0.75], ["Te", "8g", 0.2333, 0.2568, 0.8696]], "relaxed_in": "r²SCAN+rVV10", "starting_structure": "a calculated one, made by putting other elements into a structure from the Materials Project or the Crystallography Open Database and relaxing it with the learned potential PET-OMat"}, "values": {"largest_longitudinal_e_C_per_m2": null, "largest_longitudinal_d_pC_per_N": null, "largest_shear_d_pC_per_N": null, "size_of_hydrostatic_d_pC_per_N": null, "largest_longitudinal_g_mV_m_per_N": null, "largest_thickness_coupling_k2_percent": null, "largest_shear_thickness_coupling_k2_percent": null, "largest_clamped_film_e31f_C_per_m2": null, "largest_harvesting_figure_GPa": null, "e_C_per_m2": null, "d_pC_per_N": null}, "ground_state": {"method": "r²SCAN+rVV10", "program": "dft", "energy_above_hull_meV_per_atom": 7, "magnetic_order": "none"}, "notes_on_the_results": {"notes": ["The numbers that follow are only as calculated, and are too unsure to count as results. In r²SCAN+rVV10 the least direct gap is only 0.10 eV, under our limit of 0.3 eV, below which the response to a field may not be converged.", "Piezoelectric stress coefficients, with x along a and y in the plane of a and b: e₁₄ = −0.17, e₁₅ = 0.04, e₃₁ = −0.05 and e₃₆ = 0.06 C/m². Strain coefficients, for a free crystal, as calculated but too unsure to count: d₁₄ = −8.9, d₁₅ = 2.1, d₃₁ = −2.9 and d₃₆ = 3.0 pC/N.", "Elastic constants, with the atoms free and no field: C₁₁ = 58.1, C₁₂ = 40.2, C₁₃ = 41.7, C₃₃ = 55.8, C₄₄ = 18.7, C₆₆ = 19.1 and C₁₆ = −0.2 GPa.", "The longitudinal e is largest in size along (x, y, z) = (0.55, 0.61, 0.58), at −0.11 C/m². Of that, +0.78 comes from the electrons with the atoms held, and −0.89 from the atoms' shifts.", "A plate's most nearly longitudinal thickness vibration has a coupling k² of up to 0.1%, with the plate's normal along (x, y, z) = (0.55, 0.63, 0.55). Along it, the static permittivity with the cell held is 20.3, and the stiffness against stretching is 72 GPa. A shear thickness vibration's k² is up to 0.9%, with the normal along (x, y, z) = (0.62, 0.79, 0.00). Its motion is along (x, y, z) = (0.00, 0.00, 1.00), with an e of 0.17 C/m² in size and a stiffness at zero field of 18.7 GPa. The static permittivity along that normal is 20.3.", "In a film that its substrate holds in the plane, the transverse coefficient e₃₁,f, which is the charge on its faces for a stretch in the plane, is up to 0.19 C/m² in size, with the film's normal along (x, y, z) = (0.50, 0.50, 0.70). With that normal, e₃₁,f is +0.19 C/m² for a stretch along (x, y, z) = (−0.28, −0.67, 0.68), against +0.01 for one across that. Of the +0.19, −0.60 comes from the electrons with the atoms held, and +0.79 from the atoms' shifts. The harvesting figure e₃₁,f²/ε is up to 0.2 GPa, with the normal along (x, y, z) = (0.50, 0.50, 0.70), where the film's relative permittivity is 20.3.", "In size, the largest longitudinal d is 2.9 pC/N, along (x, y, z) = (0.61, 0.55, 0.58). The largest voltage coefficient g of a plate with electrodes on its faces, which is d over the free crystal's permittivity, both along its normal, is 15.8 mV m/N, along (x, y, z) = (0.60, 0.55, 0.58). The largest shear coefficient of any cut is 9.1 pC/N in size, with the field along (x, y, z) = (0.62, 0.79, 0.00), and the shear in a plane that contains the field. The crystal isn't polar, so an equal pressure on all sides gives no polarisation.", "The electrons' and the atoms' parts largely cancel, so e and the figures that follow from it are rough."]}, "run_times": {"this_property": ["r²SCAN+rVV10 finite-difference Γ-point phonons with their ground state, 2 runs (8 atoms): 2.4 min (144 k-points) and 7.0 min (600 k-points) on 16 vCPUs (AMD EPYC).", "r²SCAN DFPT permittivity and Born charges with their ground state (8 atoms, 144 k-points, 7×7×7 k-mesh for the density and further k-points of its own for the field's response): 1.8 min on 16 vCPUs (AMD EPYC).", "r²SCAN+rVV10 single point with Berry-phase polarisation (8 atoms, 7×7×7 k-mesh): 2.9 min on 4 vCPUs (AMD EPYC).", "r²SCAN+rVV10 single point with Berry-phase polarisation, 4 runs (8 atoms, 7×7×7 k-mesh): 88 s to 3.3 min each on 16 vCPUs (AMD EPYC), summing to 8.2 min.", "Together these used 5.4 vCPU-hours."]}}